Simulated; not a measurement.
{"formula": "EuNiIn2", "space_group": "Cmcm", "property": "orbital make-up of the electronic states", "method": {"name": "r²SCAN, with Löwdin's projections of the states", "program": "our DFT code", "known_error": "In our tests on 61 crystals, our DFT code and VASP agreed within 0.05 eV on a centre and 1 point on a share nine times in ten, but another choice of orbitals often changes a share by 10 to 60% of itself, and typically moves a centre by 0.1 eV, or by 0.3 for an early metal's d and 0.7 for a metal's p."}, "notes": ["Our DFT code projects the states on free atoms' orbitals, made orthogonal by Löwdin's method, and our own script averages over energy, so counts and shares are approximate.", "A shell's centre is the mean energy of the middle 80% of its filled states, over all its element's atoms, and its marks are the means around their 10% and 90% points. Its count includes its share of the bonds, so a formally empty shell has one too.", "Energies are from the Fermi level, and states are counted down to −12 eV, or −17 for Eu 5d, In 5s and In 5p. A shell may have gaps between its marks, so its centre is a mean and needn't be a level. Weight in a distant band can pull a mark far out, and the centre too.", "Densities of states are of both spins, and are converged to about 5%, except beside narrow peaks and in dips. Those at the Fermi level are averaged over about 0.1 eV, so beside a steep edge they take in its tail.", "The rest of the states lies in shells that aren't named, such as most elements' outer s, or in no orbital, as between the atoms. Most metals' empty p shells aren't projected on, so their neighbours' counts and shares take in part of that weight.", "The d shell of Eu is wide enough to take in part of the neighbours' states, so its weight in the filled states and at the Fermi level can be too high.", "These states are calculated without spin–orbit coupling, which would split Eu 4f and In 5p.", "The remaining notes are on the crystal's structure and ground state.", "r²SCAN puts Eu's filled 4f levels too high, which narrows the gap of a compound of divalent Eu or closes it, and its volume can be 5% too small.", "r²SCAN can choose the wrong magnetic order in a metal."], "caution": "The crystal's structure or ground state is in some doubt; see the notes after the results.", "structure": {"cell": {"a": 4.37, "b": 10.64, "c": 7.615}, "sites": [["Eu", "4c", 0, 0.0573, 0.25], ["Ni", "4c", 0, 0.7808, 0.25], ["In", "8f", 0, 0.3457, 0.0529]], "relaxed_in": "r²SCAN", "starting_structure": "a measured one from the Crystallography Open Database"}, "values": {"filled_shells": {"Eu 5d": {"electrons_per_atom": 1.8, "centre_eV": -2.77, "lower_mark_eV": -6.7, "upper_mark_eV": -0.4}, "Eu 4f": {"electrons_per_atom": 6.8, "centre_eV": -0.31, "lower_mark_eV": -0.5, "upper_mark_eV": -0.2}, "Ni 3d": {"electrons_per_atom": 8.9, "centre_eV": -1.6, "lower_mark_eV": -2.4, "upper_mark_eV": -0.9}, "In 5s": {"electrons_per_atom": 1.1, "centre_eV": -5.85, "lower_mark_eV": -8.2, "upper_mark_eV": -2.3}, "In 5p": {"electrons_per_atom": 2.1, "centre_eV": -2.7, "lower_mark_eV": -6.4, "upper_mark_eV": -0.5}}, "states_at_the_fermi_level_per_eV_per_atom": 0.72, "mean_states_per_eV_per_atom_in_ranges_from_the_fermi_level": {"−1.5 to 0 eV": 2.06, "−0.3 to 0 eV": 2.83, "0 to 0.3 eV": 0.56, "0 to 1.5 eV": 0.45}, "shares_at_the_fermi_level_percent": {"Eu 4f": 33, "In 5p": 28, "Eu 5d": 17, "Ni 3d": 15, "In 5s": 3, "the rest": 5}, "states_at_the_fermi_level_per_eV_per_atom_of_its_element": {"Eu 5d": 0.48, "Eu 4f": 0.96, "Ni 3d": 0.42, "In 5s": 0.046, "In 5p": 0.4}}, "ground_state": {"method": "r²SCAN", "program": "our DFT code", "energy_above_hull_meV_per_atom": 30, "magnetic_order": "ferromagnetic"}, "notes_on_the_results": {"notes": ["Within 1.5 eV of the Fermi level the density of states, per eV and atom and averaged over about 0.1 eV, is highest (7.39) at −0.30 eV. It stays above half of that from −0.42 to −0.18 eV. Within 1.5 eV of the Fermi level it is lowest (0.36) at +0.95 eV.", "The remaining notes are on the crystal's structure and ground state.", "Learned potentials relaxed some other structures of this formula and put them higher, and DFT didn't calculate them, so one may still be lower."]}, "run_times": {"this_property": ["Our DFT code, r²SCAN single point with density of states (8 atoms, 405 k-points, 2,304-point k-mesh for the density of states, spin-polarised): 74 s on 16 vCPUs (AMD EPYC)."]}}